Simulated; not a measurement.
{"formula": "Dy(IO3)3", "space_group": "P2_1/c", "property": "band gap", "method": {"name": "HSE06, without phonons or spin–orbit coupling, but for the values that name the coupling", "program": "our DFT code", "known_error": "In our tests on crystals other than halides to which it gave 4 to 6 eV, HSE06 missed 14 measured band gaps by 0.4 eV on average, nearly always too narrow, and 28 edges of absorption by as much, either way."}, "notes": ["HSE06's band edges were sought on its k-mesh, at points where the ground state's bands lie at or near their edges, and where its own levels pointed to a narrower gap. So a place that symmetry doesn't fix is usually taken from those bands, and is only rough.", "Real 4f levels can lie within the gap, and absorb light below it.", "Coordinates of k are in the reciprocal axes of the conventional cell.", "The remaining notes are on the crystal's structure and ground state.", "Dy is calculated as trivalent, with its 4f electrons held in the core, so their moment and levels are left out. Its PAW file is pslibrary's, regenerated with an added f projector that was set by agreement with VASP.", "The ground state's values with spin–orbit coupling are our DFT code's without it, plus the changes that VASP finds in r²SCAN, since our DFT code can't add it with our PAW files that hold 4f electrons in the core."], "values": {"band_gap_eV": 4.9, "gap_type": "indirect", "valence_top_at": "zone-boundary point k = (0.5, 0, 0)", "conduction_bottom_at": "near k = (0.39, 0.33, −0.28)", "least_direct_gap_eV": 4.96, "least_direct_gap_at": "near k = (0.48, 0.02, −0.12)", "band_gap_with_spin_orbit_eV": 4.86, "least_direct_gap_with_spin_orbit_eV": 4.92}, "structure": {"cell": {"a": 7.072, "b": 8.544, "c": 13.354, "beta": 99.3}, "sites": [["Dy", "4e", 0.17, 0.2426, 0.1452], ["I", "4e", 0.1641, 0.704, 0.1107], ["I", "4e", 0.2683, 0.025, 0.8894], ["I", "4e", 0.3298, 0.5448, 0.8558], ["O", "4e", 0.0206, 0.5268, 0.3893], ["O", "4e", 0.0313, 0.167, 0.4915], ["O", "4e", 0.1503, 0.6971, 0.8233], ["O", "4e", 0.1489, 0.5236, 0.1807], ["O", "4e", 0.2217, 0.2119, 0.8234], ["O", "4e", 0.3221, 0.0847, 0.0201], ["O", "4e", 0.3369, 0.0307, 0.2296], ["O", "4e", 0.3664, 0.6633, 0.0474], ["O", "4e", 0.4675, 0.1716, 0.6399]], "relaxed_in": "r²SCAN", "starting_structure": "a calculated one from the Materials Project"}, "ground_state": {"method": "r²SCAN", "program": "our DFT code", "energy_above_hull_meV_per_atom": 0, "band_gap_eV": 3.98, "band_gap_with_spin_orbit_eV": 3.93, "magnetic_order_without_4f_moments": "none"}, "notes_on_the_results": {"notes": ["The gap with spin–orbit coupling is HSE06's, less the 0.04 eV that the coupling takes from the gap in VASP's r²SCAN on this structure. That is only an estimate. The least direct gap with it is estimated in the same way. The coupling can't be added in our DFT code, since our PAW files with 4f electrons in the core are only scalar-relativistic."]}, "run_times": {"this_property": ["Our DFT code, HSE06 single point with band energies (52 atoms, 12 k-points, bands at 8 k-points): 12 min on 32 vCPUs (Intel Xeon)."]}}